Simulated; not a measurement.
{"formula": "As2Se3", "space_group": "C2/m", "property": "a dopant's or impurity's charge states, levels and formation energy", "of": {"defect": "In on As's site", "site": ["As", "4i", 0.2954, 0, 0.8623]}, "series": ["Guests on As's site in As2Se3 (C2/m)", "In on As's site in different crystals"], "results": {"r²SCAN+rVV10": {"method": {"name": "r²SCAN+rVV10 supercell at one k-point, searched from several starting structures in PBEsol, corrected for its size, and set against HSE06's band edges, with the energies of the states that are stable or nearly so from a larger supercell of 100 atoms at four k-points", "program": "VASP 6.6.1 for the supercells and the alignment of the band edges, and our DFT code for the host's permittivities, gap in HSE06 and competing phases, with our own scripts for the search, the relaxations and the size correction", "known_error": "As it's run here, against 16 measured levels of s and p elements on a site (12 in Si or Ge), this method was 0.09 eV off on average, or 7% of the gap (34% at worst), where guessing mid-gap is 31% off. That passed our mark. It gave no value for 2 more. For impurities of all sorts it missed our pass mark in Ge, since it lacked over a fifth of the levels and it often mistook the change from one guest to another: 29 levels were 24% of the gap off on average, and mostly too high. The tests of the method as it's run here weren't blind: the calculation, and our rules for which values count, were refined after results on those cases had been seen, though nothing was fitted to them. Formation energies were checked only for 8 interstitial 3d metals in Si, and were 0.43 eV (16%) from measured ones on average, and mostly too low.", "formation_energies": "They are VASP's, all lowered by 0.03 eV, which is our DFT code's difference from it on single points at a charge of 0, each with its own elements. That is because VASP's PAW files here are lighter."}, "values": {"host_band_gap_in_HSE06_eV": 1.06, "stable_charges": [0], "further_charges_may_be_stable": true, "transition_levels": [], "formation_energy_with_fermi_level_at_valence_band_top_eV": {"0": 0.12}, "formation_energy_with_fermi_level_in_mid_gap_eV": 0.12, "growth_for_these_energies": {"favours_the_defect": "most", "chemical_potentials_from_elements_at_0_K_eV": {"In": -1.46, "As": 0.0}, "in_equilibrium_with": ["solid InAsSe₃ (structure from our own calculations)"]}}, "bader_charges": {"method": "Bader's partition of r²SCAN+rVV10's density in our DFT code, on VASP's structures and spins, in units of e. They are usually much smaller than formal charges.", "by_the_cell's_charge": {"0": {"guest": 1.23, "atom_that_it_replaces": 0.66, "nearest_neighbours": [{"element": "Se", "count": 6, "mean_charge": -0.51, "in_the_perfect_crystal": -0.4}]}, "−2": {"guest": 1.19, "atom_that_it_replaces": 0.66, "nearest_neighbours": [{"element": "Se", "count": 6, "mean_charge": -0.55, "in_the_perfect_crystal": -0.4}]}}}, "second_code": {"method": "Our DFT code repeated the stable states in r²SCAN+rVV10 as single points on VASP's structures and spins, with its own PAW files and its own energies of the elements. It then searched each for a lower electronic state, with the spin free and the atoms held. The structures, the band edges, any change in a larger supercell and any hydrogen-like estimate are taken from the first calculation, so those aren't checked.", "formation_energy_from_the_elements_in_mid_gap": {"VASP_eV": -1.31, "dft_eV": -1.34, "difference_as_percent": -2.3}, "search_by_charge": {"0": "It found no state more than 0.05 eV lower.", "−2": "It found no state more than 0.05 eV lower."}}}, "HSE06": {"method": {"name": "HSE06 supercell at one k-point, with the atoms relaxed from where r²SCAN+rVV10 left them after a search in PBEsol, and corrected for its size, with r²SCAN+rVV10's changes of energy in a larger supercell of 100 atoms at four k-points", "program": "Our DFT code, after the semilocal runs in VASP 6.6.1, with our own scripts for the search, the relaxations and the size correction", "known_error": "As it's run here, against 18 measured levels of s and p elements on a site (13 in Si or Ge), this method was 0.08 eV off on average, or 9% of the gap (36% at worst), and mostly too high, where guessing mid-gap is 32% off. That passed our mark. For impurities of all sorts it missed our pass mark in Ge, since it lacked over a fifth of the levels and it often mistook the change from one guest to another: 30 levels were 24% of the gap off on average, and mostly too high. The tests of the method as it's run here weren't blind: the calculation, and our rules for which values count, were refined after results on those cases had been seen, though nothing was fitted to them."}, "values": {"host_band_gap_eV": 1.02, "stable_charges": null, "transition_levels": [{"charges": "0/-2", "above_valence_band_eV": null, "below_conduction_band_eV": null}]}}, "DD-RSH-CAM": {"method": {"name": "DD-RSH-CAM supercell at one k-point, with the atoms relaxed from where r²SCAN+rVV10 left them after a search in PBEsol, and corrected for its size, with r²SCAN+rVV10's changes of energy in a larger supercell of 100 atoms at four k-points", "program": "Our DFT code, after the semilocal runs in VASP 6.6.1, with our own scripts for the search, the relaxations and the size correction", "known_error": "As it's run here, against 16 measured levels of s and p elements on a site (13 in Si or Ge), this method was 0.10 eV off on average, or 10% of the gap (42% at worst), and mostly too high, where guessing mid-gap is 31% off. That passed our mark. It gave no value for 2 more. For impurities of all sorts it missed our pass mark in Ge, since it lacked over a fifth of the levels and it often mistook the change from one guest to another: 30 levels were 23% of the gap off on average, and mostly too high. The tests of the method as it's run here weren't blind: the calculation, and our rules for which values count, were refined after results on those cases had been seen, though nothing was fitted to them."}, "values": {"host_band_gap_eV": 0.94, "stable_charges": null, "transition_levels": [{"charges": "0/-2", "above_valence_band_eV": null, "below_conduction_band_eV": null}]}}}, "agreement": "This defect has settled charges or levels only in r²SCAN+rVV10, so no other functional confirms them.", "formation_energy_from_the_elements_in_mid_gap": {"about": "The guest comes from its element at 0 K, and any atom that it replaces returns to its own, so no compound limits their chemical potentials. The Fermi level is in the middle of HSE06's gap, and each method has its own lowest charge there. The elements have r²SCAN's structures and magnetic orders in each method, but for weak moments and moves worth under 0.05 eV, and any change that r²SCAN found in a larger supercell is added in each. Unless it's noted otherwise, the r²SCAN and rev-vdW-DF2 values are VASP's, shifted by our DFT code's difference from it on single points in r²SCAN. The HSE06 value comes from the same code and supercells as its levels, with no dispersion forces. The rev-vdW-DF2 value comes from single points in VASP on r²SCAN's structures and spins, at each charge within 0.5 eV of the lowest in r²SCAN. HSE06's and rev-vdW-DF2's formation energies haven't been checked against measurements.", "r²SCAN+rVV10": {"program": "VASP, shifted towards our DFT code", "charge": 0, "energy_eV": -1.34}, "HSE06": {"no_value": "It isn't settled in this method."}, "rev-vdW-DF2": {"program": "VASP, shifted towards our DFT code", "charge": 0, "energy_eV": -0.79}, "agreement": {"on_the_sign": "they agree", "spread_eV": 0.55, "spread_as_percent_of_the_mean_size": 52}}, "explaining_quantities": {"about": "These are for the first supercell, and the charges that came out stable, except those whose energy is only an estimate. Each functional relaxes from the last one's structure, and stops once it's predicted to gain under 8 meV more (16 in r²SCAN, after its first step), so distances may be a few hundredths of an Å off its own minimum, or still the last one's. One k-point can split bonds that should be equal, by as much as 6% for a soft centre in a narrow gap, and so a splitting of that size doesn't show a real distortion. A guest's move off its site may be false too. Orbitals are Kohn–Sham ones at the supercell's one k-point, which misses the band edges, and count from that functional's own valence-band top with no correction for the cell's charge, so they aren't transition levels. The nearest atoms needn't all be bonded.", "host_band_edges_on_r²SCAN+rVV10's_structure_with_the_mean_potentials_aligned": {"r²SCAN+rVV10": {"valence_band_top_eV": 0.0, "conduction_band_bottom_eV": 0.74}, "HSE06": {"valence_band_top_eV": -0.15, "conduction_band_bottom_eV": 0.91}}, "host_static_permittivity_in_r²SCAN_principal_values": [13.2, 77.5, 100.7], "r²SCAN+rVV10": {"moments_and_shares": "within VASP's atomic spheres", "nearest_atoms_of_the_replaced_atom_Å": {"Se": [2.53, 2.61, 2.61, 2.76, 2.76, 2.83]}, "by_charge": {"0": {"nearest_atoms_Å": {"Se": [2.7, 2.71, 2.71, 2.78, 2.78, 2.79]}, "guest_off_its_site_Å": 0.05, "largest_move_of_a_host_atom_Å": 0.17, "the_cell's_moment_μB": 0, "highest_filled_orbital": {"eV": -0.13, "percent_on_the_guest": 0}, "lowest_empty_orbital": {"eV": 0.98, "percent_on_the_guest": 2}}, "-2": {"is_settled": false, "nearest_atoms_Å": {"Se": [2.72, 2.73, 2.73, 2.74, 2.75, 2.79]}, "guest_off_its_site_Å": 0.19, "largest_move_of_a_host_atom_Å": 0.71, "the_cell's_moment_μB": 0, "highest_filled_orbital": {"eV": 0.15, "percent_on_the_guest": 2}, "lowest_empty_orbital": {"eV": 1.04, "percent_on_the_guest": 3}}}}, "HSE06": {"moments_and_shares": "Hirshfeld's and Voronoi's, in our DFT code", "nearest_atoms_of_the_replaced_atom_Å": {"Se": [2.51, 2.6, 2.6, 2.76, 2.76, 2.83]}, "by_charge": {"0": {"is_settled": false, "nearest_atoms_Å": {"Se": [2.68, 2.71, 2.71, 2.77, 2.77, 2.77]}, "guest_off_its_site_Å": 0.06, "largest_move_of_a_host_atom_Å": 0.17, "the_cell's_moment_μB": 0, "highest_filled_orbital": {"eV": -0.15, "percent_on_the_guest": 0}, "lowest_empty_orbital": {"eV": 1.34, "percent_on_the_guest": 1}}, "-2": {"is_settled": false, "nearest_atoms_Å": {"Se": [2.71, 2.72, 2.73, 2.73, 2.75, 2.76]}, "guest_off_its_site_Å": 0.26, "largest_move_of_a_host_atom_Å": 0.8, "the_cell's_moment_μB": 0, "highest_filled_orbital": {"eV": 0.04, "percent_on_the_guest": 1}, "lowest_empty_orbital": {"eV": 1.41, "percent_on_the_guest": 2}}}}, "DD-RSH-CAM": {"moments_and_shares": "Hirshfeld's and Voronoi's, in our DFT code", "nearest_atoms_of_the_replaced_atom_Å": {"Se": [2.52, 2.6, 2.6, 2.76, 2.76, 2.82]}, "by_charge": {"0": {"is_settled": false, "nearest_atoms_Å": {"Se": [2.69, 2.72, 2.72, 2.77, 2.78, 2.79]}, "guest_off_its_site_Å": 0.05, "largest_move_of_a_host_atom_Å": 0.18, "the_cell's_moment_μB": 0, "highest_filled_orbital": {"eV": -0.14, "percent_on_the_guest": 0}, "lowest_empty_orbital": {"eV": 1.26, "percent_on_the_guest": 1}}, "-2": {"is_settled": false, "nearest_atoms_Å": {"Se": [2.72, 2.73, 2.73, 2.75, 2.76, 2.79]}, "guest_off_its_site_Å": 0.21, "largest_move_of_a_host_atom_Å": 0.75, "the_cell's_moment_μB": 0, "highest_filled_orbital": {"eV": 0.09, "percent_on_the_guest": 1}, "lowest_empty_orbital": {"eV": 1.3, "percent_on_the_guest": 2}}}}}, "structure": {"host": {"relaxed_in": "r²SCAN+rVV10", "relaxed_by": "our DFT code", "cell": {"a": 13.681, "b": 3.733, "c": 9.505, "beta": 94.74}, "sites": [["As", "4i", 0.1153, 0, 0.4327], ["As", "4i", 0.2954, 0, 0.8623], ["Se", "4i", 0.131, 0, 0.966], ["Se", "4i", 0.2728, 0, 0.3345], ["Se", "4i", 0.4666, 0, 0.7111]], "starting_structure": "a measured one from the Crystallography Open Database"}, "defect_in_r²SCAN+rVV10": {"supercell_vectors_Å": [[-0.808, 0.0, 9.471], [6.841, -9.333, 0.016], [6.841, 9.333, 0.016]], "the_16_nearest_atoms_from_the_guest_by_charge_Å": {"0": [["Se", 0.88, -1.93, 1.68], ["Se", 0.87, 1.93, 1.68], ["Se", -2.45, 0.0, 1.17], ["Se", -0.78, 1.89, -1.88], ["Se", -0.78, -1.89, -1.88], ["Se", 2.37, 0.0, -1.47], ["As", -1.49, -1.87, 2.66], ["As", -1.49, 1.87, 2.66], ["As", 1.42, 1.91, -2.83], ["As", 1.42, -1.91, -2.83], ["As", 0.01, -3.77, 0.08], ["As", 0.01, 3.77, 0.08], ["Se", -2.34, 3.7, 1.02], ["Se", -2.34, -3.71, 1.02], ["As", -2.13, 0.0, -4.03], ["Se", -0.71, 0.0, 4.56]], "-2, not settled": [["Se", 0.83, -1.9, 1.76], ["Se", 0.84, 1.94, 1.73], ["Se", -1.22, -1.85, -1.6], ["Se", 2.34, 0.04, -1.42], ["Se", -2.41, 0.02, 1.33], ["Se", -0.81, 1.96, -1.82], ["As", -1.52, 1.93, 2.71], ["As", -1.47, -1.8, 2.85], ["As", -0.13, -3.7, 0.13], ["As", 1.4, 2.04, -2.77], ["As", 1.53, -1.87, -2.92], ["As", -0.05, 3.85, 0.23], ["As", -1.97, 0.04, -3.76], ["Se", -2.36, 3.65, 1.11], ["Se", -2.41, -3.68, 1.25], ["Se", 2.35, -3.69, -1.34]]}}}, "notes": {"on all the methods": ["Charges from 0 to −2 were calculated, in a supercell of 50 atoms whose images lie 9.5 Å apart. There, at one mean-value k-point, away from Γ, VASP relaxed 47 defect structures with PBEsol, and then, with r²SCAN+rVV10, the best at each charge that the defect held. A relaxation stops, often at its first step in the second functional, once it is predicted to gain under 4 meV more in the first or 8 meV in the second (16 after its first step), and that gain is counted. One that runs out of steps may have up to 50 meV left. The size correction (after Kumagai and Oba) uses a static permittivity of 13 to 101 by axis. Of the structures in PBEsol, 16 began from random distortions on the reported site, at charges of 0 and −2, and three of these came to no usable end. Where PBEsol left other forms near the best there, the lowest few were relaxed in r²SCAN+rVV10 too. That stage, with its finds carried to nearby charges, lowered the first supercell's own state by 0.59 eV at −2. Each of two sites of As had its own search through the charges. The numbers here are for the site As2, on which the defect costs least in r²SCAN+rVV10, to within 0.05 eV, at a charge of 0.", "No run was made at a positive charge, since the search stops where PBEsol shows no level of the defect's own for more holes, so such a state isn't ruled out. No sure result came of the search for a distortion that traps a hole at a charge of −2, so a lower state at a charge of −1 may have been missed.", "The levels on the other site are only for information, and are from r²SCAN+rVV10's energies in the first supercell, counted from HSE06's valence-band top. On As1 it costs 0.46 eV more in mid-gap, and has (0/−2) at 0.61 eV.", "Only the nearest neighbours are listed, so longer bonds may be left out.", "An element's sites are numbered in the order in which the structure lists them.", "Every value leaves out spin–orbit coupling, which in r²SCAN+rVV10 hardly changes the host's gap.", "The host was relaxed with its symmetry kept. On a coarser k-mesh that both codes took, VASP's gap with the supercell's PAW files differs from our DFT code's in HSE06 by −0.013 eV (−1.2%), and in DD-RSH-CAM by +0.009 eV (+0.9%).", "DD-RSH-CAM's share of exact exchange comes from the electronic permittivity in r²SCAN, and wasn't made self-consistent. Fitted to the screening in the random-phase approximation on r²SCAN's bands, its inverse range is 1.22 Å⁻¹.", "The search can still miss a lower structure. In 91 settled defects of a random sample, twelve further random starting structures at each charge that they held lowered the least energy at some Fermi level by over 0.1 eV in 11, in r²SCAN's first supercell. The median of those falls was 0.4 eV (17% of the gap), and the largest 1.9 eV. Counting unstable charges too, 27 of 424 states fell by over 0.1 eV. This record's values include no such further random structures.", "To scale any error here, 0.1 eV is 9.4% of this crystal's gap in HSE06. The tests and other runs of ours that the methods' notes cite mostly used earlier builds of the programs."], "on r²SCAN+rVV10": ["Aligned by the mean electrostatic potential, HSE06's valence-band top lies 0.15 eV below r²SCAN+rVV10's, and its conduction-band bottom 0.17 eV above r²SCAN+rVV10's, whose gap is 0.74 eV with the supercell's settings. Unless it is said below, a deep level stays put while those edges move, so its depth changes by that edge's shift.", "With r²SCAN+rVV10, VASP also relaxed the states that are stable or nearly so in a larger supercell, of 100 atoms whose images lie 13.7 Å apart, and corrected them likewise. That changed their energies by +0.06 eV at 0 and +0.06 eV at −2. In that cell they and the perfect crystal were last relaxed with four k-points in place of one, which by itself changed their energies by up to 0.06 eV. The results include those changes, while the structures are the first cell's. Any other charge takes the change of the nearest one that was repeated. Counting from the valence-band top, the first cell alone gave (0/−2) unsettled at 0.92 eV.", "At a charge of −2, it has 6 Se at 2.72 to 2.79 Å, where As had 6 Se at 2.53 to 2.85 Å, and one As atom has moved 0.7 Å towards the defect's site. At a charge of 0, it has 6 Se at 2.70 to 2.79 Å, where As had 6 Se at 2.53 to 2.85 Å.", "These further numbers aren't settled. With a calculated band mass of 0.57 free-electron masses, a hydrogen-like model would bind the hole at a charge of −1 by roughly 0.014 eV.", "At a charge of −2, but for the move of the conduction-band bottom to HSE06's, electrons are bound hardly more deeply than in the perfect crystal, if at all, and may lie on the host. So that charge isn't counted. Whether a charge more negative than 0 is stable isn't known, since that turns on an energy that this method can't give.", "These numbers aren't settled, and are only for information. With the Fermi level at the valence-band top, the formation energy came out at 1.96 eV at a charge of −2. Counted from the valence-band top, the runs put the level (0/−2) at 0.92 eV.", "The chemical potentials rest on energies at 0 K in r²SCAN+rVV10, by our DFT code, of the elements, the host and any competing phases, each relaxed within its symmetry and searched for lower magnetic states in small cells. Those phases were picked from lists of known and predicted crystals by earlier calculations and learned potentials' estimates, so one may have been missed. Unmeasured cells that seem to be only the host with a little of the guest weren't counted.", "The formation energy depends only on the difference between the two chemical potentials, and other pairs may give the same.", "The potentials depend on a compound of which our lists have no measured structure. If it isn't really so stable, the defect would usually cost less."], "on HSE06": ["Our DFT code then relaxed the perfect cell and two of the defect's structures in HSE06, on the same lattice but without dispersion forces. The perfect cell's atoms moved by up to 0.03 Å, which gained 0.09 eV, and the defect's structures were given the same moves beforehand. The valence-band top and the gap of 1.02 eV are HSE06's by our DFT code for the crystal's own cell, whose atoms were relaxed likewise, but on a k-mesh and with its symmetry kept. That narrowed the gap by 0.04 eV.", "The study in r²SCAN has these doubts. At a charge of −2, but for the move of the conduction-band bottom to HSE06's, electrons are bound hardly more deeply than in the perfect crystal, if at all, and may lie on the host. So that charge isn't counted. Whether a charge more negative than 0 is stable isn't known, since that turns on an energy that this method can't give. The hybrid started only from its structures, so a level beside a charge of −2 isn't settled here either.", "At each structure's end our DFT code searched for a lower electronic state, with the net spin free. The atoms were held in that search, so it can miss a state that is lower only once they have moved. For the states that count it found none more than 0.03 eV lower.", "With r²SCAN+rVV10, VASP also relaxed the states that are stable or nearly so in a larger supercell, of 100 atoms whose images lie 13.7 Å apart, and corrected them likewise. That changed their energies by +0.06 eV at 0 and +0.06 eV at −2. In that cell they and the perfect crystal were last relaxed with four k-points in place of one, which by itself changed their energies by up to 0.06 eV. HSE06 wasn't run in that cell, and its energies at those charges are given the same changes. Any other charge takes the change of the nearest one that was repeated.", "As the Fermi level rises through the gap, the defect's charge seems to go from 0 to −2. (0/−2) isn't settled: at a charge of −1, no sure result came of the search for a distortion that traps its hole. Whatever that state's energy, the charges 0 and −2 cross 0.94 eV above the valence-band top and 0.08 eV below the conduction-band bottom. The charge of 0 may not be stable at all, since the state at a charge of −1 may lie lower. No positive state was found to be stable in the gap.", "Counting from the valence-band top, the study from r²SCAN+rVV10's energies, in HSE06's gap of 1.06 eV on r²SCAN's structure, has (0/−2) unsettled at 0.92 eV. Not all of that study's levels are settled.", "At a charge of −2, it has 6 Se at 2.71 to 2.76 Å, where As had 6 Se at 2.51 to 2.85 Å, and lies 0.3 Å off the site, and one As atom has moved 0.8 Å towards the defect's site. At a charge of 0, it has 6 Se at 2.68 to 2.77 Å, where As had 6 Se at 2.51 to 2.85 Å.", "The defect's own relaxation in HSE06 gained 0.02 eV at 0 and 0.07 eV at −2."], "on DD-RSH-CAM": ["Our DFT code then relaxed the perfect cell and two of the defect's structures in DD-RSH-CAM, on the same lattice but without dispersion forces. The perfect cell's atoms moved by up to 0.02 Å, which gained 0.05 eV, and the defect's structures were given the same moves beforehand. The valence-band top and the gap of 0.94 eV are DD-RSH-CAM's by our DFT code for the crystal's own cell, whose atoms were relaxed likewise, but on a k-mesh and with its symmetry kept. That narrowed the gap by 0.02 eV. DD-RSH-CAM's share of exact exchange falls from 100% at short range to 6% at long range, which is the inverse of the crystal's electronic permittivity, and is half way between at 0.4 Å.", "The study in r²SCAN has these doubts. At a charge of −2, but for the move of the conduction-band bottom to HSE06's, electrons are bound hardly more deeply than in the perfect crystal, if at all, and may lie on the host. So that charge isn't counted. Whether a charge more negative than 0 is stable isn't known, since that turns on an energy that this method can't give. The hybrid started only from its structures, so a level beside a charge of −2 isn't settled here either.", "At each structure's end our DFT code searched for a lower electronic state, with the net spin free. The atoms were held in that search, so it can miss a state that is lower only once they have moved. For the states that count it found none more than 0.03 eV lower.", "With r²SCAN+rVV10, VASP also relaxed the states that are stable or nearly so in a larger supercell, of 100 atoms whose images lie 13.7 Å apart, and corrected them likewise. That changed their energies by +0.06 eV at 0 and +0.06 eV at −2. In that cell they and the perfect crystal were last relaxed with four k-points in place of one, which by itself changed their energies by up to 0.06 eV. DD-RSH-CAM wasn't run in that cell, and its energies at those charges are given the same changes. Any other charge takes the change of the nearest one that was repeated.", "As the Fermi level rises through the gap, the defect's charge seems to go from 0 to −2. (0/−2) isn't settled: at a charge of −1, no sure result came of the search for a distortion that traps its hole. Whatever that state's energy, the charges 0 and −2 cross 0.91 eV above the valence-band top and 0.03 eV below the conduction-band bottom. The charge of 0 may not be stable at all, since the state at a charge of −1 may lie lower. No positive state was found to be stable in the gap.", "Counting from the valence-band top, the study from r²SCAN+rVV10's energies, in HSE06's gap of 1.1 eV, has (0/−2) unsettled at 0.92 eV. Not all of that study's levels are settled.", "At a charge of −2, it has 6 Se at 2.72 to 2.79 Å, where As had 6 Se at 2.52 to 2.84 Å, and one As atom has moved 0.8 Å towards the defect's site. At a charge of 0, it has 6 Se at 2.69 to 2.79 Å, where As had 6 Se at 2.52 to 2.84 Å.", "The defect's own relaxation in DD-RSH-CAM gained 0.02 eV at 0 and 0.03 eV at −2."]}, "run_times": ["HSE06 single point, with a search for lower states, in our DFT code (50 atoms): 231 s on 8 vCPUs (AMD EPYC).", "HSE06 relaxation, with a search for lower states, in our DFT code, 3 runs (50 atoms): 121 to 1,384 s each on 8 vCPUs (AMD EPYC, Intel Xeon).", "HSE06 band edges of the host in our DFT code (10 atoms): 22 s on 16 vCPUs (AMD EPYC).", "HSE06 relaxation of the host's own cell in our DFT code (10 atoms): 69 s on 8 vCPUs (AMD EPYC).", "HSE06 band edges of the host in our DFT code (10 atoms): 39 s on 8 vCPUs (AMD EPYC).", "DD-RSH-CAM single point, with a search for lower states, in our DFT code (50 atoms): 186 s on 8 vCPUs (AMD EPYC).", "DD-RSH-CAM relaxation, with a search for lower states, in our DFT code, 3 runs (50 atoms): 165 to 534 s each on 8 vCPUs (AMD EPYC, Intel Xeon).", "DD-RSH-CAM band edges of the host in our DFT code (10 atoms): 30 s on 16 vCPUs (AMD EPYC).", "DD-RSH-CAM relaxation of the host's own cell in our DFT code (10 atoms): 66 s on 8 vCPUs (AMD EPYC).", "DD-RSH-CAM band edges of the host in our DFT code (10 atoms): 181 s on 8 vCPUs (Intel Xeon).", "HSE06 single point of a reference in our DFT code, 2 runs (1 to 2 atoms): 15 to 28 s each on 8 vCPUs (AMD EPYC).", "r²SCAN+rVV10 single point, with a search for lower states, in our DFT code, 3 runs (50 atoms): 43 to 70 s each on 8 vCPUs (AMD EPYC, Intel Xeon).", "r²SCAN+rVV10 single point of a reference in our DFT code, 2 runs (1 to 2 atoms): 3 to 7 s each on 8 vCPUs (AMD EPYC, Intel Xeon)."]}